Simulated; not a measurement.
{"formula": "Rb2CuMgF6", "space_group": "P4/mmm", "property": "magnetic ground state among collinear orders", "method": {"name": "r²SCAN", "program": "dft", "known_error": "On oxides and halides that come out as metals without a U in our tests, it told rightly whether a magnet has a net moment or is an antiferromagnet in 25 of 44, and gave moments to 32 of 38 that have no magnetic order. Its competing phases and elements may have used any of our builds. Put on one zero, their energies agreed within 0.13 meV per atom in nine of ten, but about one magnetic run in fifty ended in another state."}, "notes": ["The moments are spins alone, and a site's is that within a sphere whose radius is about 0.4 of its atom's shortest bond.", "A label such as F2 counts that element's sites, in the structure's order.", "Without a U, r²SCAN can turn an insulating oxide or halide with moments into a metal.", "r²SCAN can give a metal moments that are too large, or that the real one lacks, and can choose the wrong order."], "caution": "Some of these results are doubtful; see the notes after them.", "values": {"magnetic_order": "ferromagnetic", "kind_of_order_is_decided_in_this_method": false, "net_moment_μB_per_formula_unit": 1.0, "magnetisation_T": 0.086, "site_moments_μB": {"Cu": 0.77, "F2": 0.07, "F3": 0.04}, "spin_polarisation_at_fermi_level_percent": -100, "whole_band_gap_of_the_insulating_spin_eV": 5.05, "list_of_orders": [{"order": "spins opposed in none of the Cu–Cu pairs at 4.08 Å and all at 8.08 Å", "energy_meV_per_magnetic_atom": 0.0}, {"order": "parallel spins", "energy_meV_per_magnetic_atom": 0}, {"order": "spins opposed in none of the Cu–Cu pairs at 4.08 Å and half at 8.08 Å", "energy_meV_per_magnetic_atom": 0.0}, {"order": "spins opposed in 1/4 of the Cu–Cu pairs at 4.08 Å and none at 8.08 Å", "energy_meV_per_magnetic_atom": 15.2}, {"order": "spins opposed in all of the Cu–Cu pairs at 4.08 Å and none at 8.08 Å", "energy_meV_per_magnetic_atom": 111}]}, "structure": {"cell": {"a": 4.084, "c": 8.078}, "sites": [["Rb", "2g", 0, 0, 0.2465], ["Cu", "1c", 0.5, 0.5, 0], ["Mg", "1d", 0.5, 0.5, 0.5], ["F", "2e", 0, 0.5, 0.5], ["F", "2f", 0, 0.5, 0], ["F", "2h", 0.5, 0.5, 0.2494]], "relaxed_in": "r²SCAN", "starting_structure": "a calculated one, made by putting other elements into a structure from the Materials Project or the Crystallography Open Database and relaxing it with the learned potential PET-OMat"}, "ground_state": {"method": "r²SCAN", "program": "dft", "energy_above_hull_meV_per_atom": 25}, "notes_on_the_results": {"notes": ["By their coarse meshes of k-points, the list's energies can be several meV off.", "The polarisation is averaged over about 0.1 eV, and is negative since it favours the minority spin.", "The magnetic order is undecided, since the lowest states are too close to rank with confidence. One of them has opposed spins and no net moment, and the values are for another. The pairs that F bridges at over 140° are Cu–F–Cu at 4.08 Å (180°).", "This is the lowest state found from nine collinear starts. The list's distances and energies, per Cu, are from rougher runs with fewer k-points, on the structure relaxed from parallel spins. With the full k-points, and relaxed only where that promised a gain, the best other state lies within 0.1 meV per Cu of it. The list leaves out further states, from +83 up.", "The Cu ions lie on a symmetry axis and, by a rough count from the net moment, may have their d level partly filled, and no run started from a Jahn–Teller distortion that alternates from ion to ion. So r²SCAN could have missed a gap that needs such a distortion, or an order of the orbitals or charges.", "It is a half-metal, with its gap in the majority spin."]}}